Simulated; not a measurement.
{"material": "amorphous Al₀.₆Si₀.₄O₁.₇ on 4H-SiC", "family": "amorphous insulators on GaN and silicon carbide", "design": {"channel": "4H-SiC", "host": "Al", "guest": "Si", "share": 0.4, "nitrogen": 0}, "what": "one periodic stack of amorphous Al₀.₆Si₀.₄O₁.₇ and 4H-SiC(0001), with two interfaces", "formula": "Al24C120H24O80Si136", "method": "Quenched from the melt with the learned potential PET-MAD, and partly relaxed in r²SCAN with the channel's inner planes held. The barriers use this stack's line-up, HSE06 edges for the channel, and dielectric-dependent PBE0 edges for the vibrating glass. The channel is two mirrored halves, whose backs are capped with hydrogen and face each other across a gap.", "check_against_measurements": {"summary": "Barriers for holes were compared with 18 photoemission values from three groups, mostly of simple oxides on GaN. A change of insulator within one group's values was 0.63 eV off, against 1.03 eV for predicting no change, but among the metal oxides alone it was hardly better than predicting no change. Barriers for electrons failed the same check (1.6 eV off, no better than no change), and oxynitrides, the interface's own dipole and the other properties are unchecked.", "properties": {"barrier for holes": {"bar": "missed, with an error in a change of 0.63 eV, where 0.5 was allowed and predicting no change gives 1.03", "least_change_taken_as_resolved": "0.65 eV"}}, "failed": {"barrier for electrons": "an error in a change of 1.63 eV, against a bar of 0.50 and 1.60 for predicting no change"}}, "caveats": ["The hybrid's gaps of these glasses can miss those of real films by about 2 eV either way. Silica's is 9.9 eV against a measured 8.9 (Afanas'ev and Stesmans, 2000), and MgO's barriers on GaN are 2.3 eV for holes and 0.1 for electrons, against a measured 1.2 and 2.8 (Supardan and colleagues, 2019)."], "caution": "Some of these results are doubtful; see the notes after them.", "against_photoemission": "This very pair wasn't compared. In the check's Al₂O₃ on 4H-SiC, the insulator's conduction edge over the channel's valence edge is 0.82 eV below one group's measured value, and the barrier for holes is 0.71 eV above one group's measured value. This design may miss by another amount.", "quench_ps": 13.8, "barriers_ev": {"electrons": 1.079, "holes": 3.92}, "r2scan_gap_at_one_k_point_ev": 1.471, "largest_force_left_ev_angstrom": 0.104, "structure_from_learned_potential": {"lattice_angstrom": [[9.228, 5.328, 0.0], [-9.228, 5.328, 0.0], [0.0, 0.0, 46.71]], "sites_fractional": [["Si", 0.0068, 0.5129, 0.5892], ["Si", 0.17, 0.8475, 0.5867], ["Si", 0.0008, 0.0077, 0.5871], ["Si", 0.1756, 0.3414, 0.5889], ["Si", 0.3368, 0.6757, 0.5864], ["Si", 0.3439, 0.1803, 0.5876], ["Si", 0.505, 0.5161, 0.5878], ["Si", 0.6722, 0.846, 0.5855], ["Si", 0.5005, 0.0077, 0.5847], ["Si", 0.6733, 0.341, 0.5864], ["Si", 0.834, 0.6707, 0.5882], ["Si", 0.835, 0.1723, 0.5882], ["C", 0.1707, 0.6771, 0.5742], ["C", 0.3356, 0.0098, 0.5726], ["C", 0.1719, 0.1739, 0.5745], ["C", 0.3353, 0.5078, 0.5734], ["C", 0.5018, 0.8394, 0.5725], ["C", 0.5079, 0.3475, 0.5738], ["C", 0.672, 0.6773, 0.5734], ["C", 0.8371, 0.0094, 0.5726], ["C", 0.6704, 0.1735, 0.5727], ["C", 0.8397, 0.507, 0.5738], ["C", 0.9998, 0.8388, 0.574], ["C", 0.0053, 0.3415, 0.5763], ["Si", 0.167, 0.6682, 0.5332], ["Si", 0.3333, 0.0017, 0.5326], ["Si", 0.1677, 0.1681, 0.5335], ["Si", 0.3334, 0.5008, 0.5331], ["Si", 0.5, 0.8337, 0.5324], ["Si", 0.5013, 0.3361, 0.5333], ["Si", 0.6677, 0.6682, 0.5331], ["Si", 0.8339, 0.0016, 0.5327], ["Si", 0.6676, 0.1679, 0.5327], ["Si", 0.8346, 0.501, 0.5333], ["Si", 0.9994, 0.8339, 0.5333], ["Si", 0.0009, 0.3347, 0.5341], ["C", 0.1667, 0.5, 0.5194], ["C", 0.3333, 0.8333, 0.5194], ["C", 0.1667, 1.0, 0.5194], ["C", 0.3333, 0.3333, 0.5194], ["C", 0.5, 0.6667, 0.5194], ["C", 0.5, 0.1667, 0.5194], ["C", 0.6667, 0.5, 0.5194], ["C", 0.8333, 0.8333, 0.5194], ["C", 0.6667, 1.0, 0.5194], ["C", 0.8333, 0.3333, 0.5194], ["C", 0.0, 0.6667, 0.5194], ["C", 0.0, 0.1667, 0.5194], ["Si", 0.1667, 0.5, 0.4789], ["Si", 0.3333, 0.8333, 0.4789], ["Si", 0.1667, 1.0, 0.4789], ["Si", 0.3333, 0.3333, 0.4789], ["Si", 0.5, 0.6667, 0.4789], ["Si", 0.5, 0.1667, 0.4789], ["Si", 0.6667, 0.5, 0.4789], ["Si", 0.8333, 0.8333, 0.4789], ["Si", 0.6667, 1.0, 0.4789], ["Si", 0.8333, 0.3333, 0.4789], ["Si", 0.0, 0.6667, 0.4789], ["Si", 0.0, 0.1667, 0.4789], ["C", 0.1667, 0.6667, 0.4654], ["C", 0.3333, 0.0, 0.4654], ["C", 0.1667, 0.1667, 0.4654], ["C", 0.3333, 0.5, 0.4654], ["C", 0.5, 0.8333, 0.4654], ["C", 0.5, 0.3333, 0.4654], ["C", 0.6667, 0.6667, 0.4654], ["C", 0.8333, 0.0, 0.4654], ["C", 0.6667, 0.1667, 0.4654], ["C", 0.8333, 0.5, 0.4654], ["C", 0.0, 0.8333, 0.4654], ["C", 0.0, 0.3333, 0.4654], ["Si", 0.1667, 0.6667, 0.425], ["Si", 0.3333, 0.0, 0.425], ["Si", 0.1667, 0.1667, 0.425], ["Si", 0.3333, 0.5, 0.425], ["Si", 0.5, 0.8333, 0.425], ["Si", 0.5, 0.3333, 0.425], ["Si", 0.6667, 0.6667, 0.425], ["Si", 0.8333, 0.0, 0.425], ["Si", 0.6667, 0.1667, 0.425], ["Si", 0.8333, 0.5, 0.425], ["Si", 0.0, 0.8333, 0.425], ["Si", 0.0, 0.3333, 0.425], ["C", 1.0, 0.5, 0.4116], ["C", 0.1667, 0.8333, 0.4116], ["C", 0.0, 0.0, 0.4116], ["C", 0.1667, 0.3333, 0.4116], ["C", 0.3333, 0.6667, 0.4116], ["C", 0.3333, 0.1667, 0.4116], ["C", 0.5, 0.5, 0.4116], ["C", 0.6667, 0.8333, 0.4116], ["C", 0.5, 1.0, 0.4116], ["C", 0.6667, 0.3333, 0.4116], ["C", 0.8333, 0.6667, 0.4116], ["C", 0.8333, 0.1667, 0.4116], ["Si", 1.0, 0.5, 0.3711], ["Si", 0.1667, 0.8333, 0.3711], ["Si", 0.0, 0.0, 0.3711], ["Si", 0.1667, 0.3333, 0.3711], ["Si", 0.3333, 0.6667, 0.3711], ["Si", 0.3333, 0.1667, 0.3711], ["Si", 0.5, 0.5, 0.3711], ["Si", 0.6667, 0.8333, 0.3711], ["Si", 0.5, 1.0, 0.3711], ["Si", 0.6667, 0.3333, 0.3711], ["Si", 0.8333, 0.6667, 0.3711], ["Si", 0.8333, 0.1667, 0.3711], ["C", 0.1667, 0.6667, 0.3576], ["C", 0.3333, 0.0, 0.3576], ["C", 0.1667, 0.1667, 0.3576], ["C", 0.3333, 0.5, 0.3576], ["C", 0.5, 0.8333, 0.3576], ["C", 0.5, 0.3333, 0.3576], ["C", 0.6667, 0.6667, 0.3576], ["C", 0.8333, 0.0, 0.3576], ["C", 0.6667, 0.1667, 0.3576], ["C", 0.8333, 0.5, 0.3576], ["C", 0.0, 0.8333, 0.3576], ["C", 0.0, 0.3333, 0.3576], ["H", 0.1667, 0.6667, 0.3347], ["H", 0.3333, 0.0, 0.3347], ["H", 0.1667, 0.1667, 0.3347], ["H", 0.3333, 0.5, 0.3347], ["H", 0.5, 0.8333, 0.3347], ["H", 0.5, 0.3333, 0.3347], ["H", 0.6667, 0.6667, 0.3347], ["H", 0.8333, 0.0, 0.3347], ["H", 0.6667, 0.1667, 0.3347], ["H", 0.8333, 0.5, 0.3347], ["H", 0.0, 0.8333, 0.3347], ["H", 0.0, 0.3333, 0.3347], ["Si", 0.9996, 0.499, 0.9995], ["Si", 0.1623, 0.8319, 0.9996], ["Si", 0.9989, 0.0009, 0.0013], ["Si", 0.1616, 0.3325, 0.0015], ["Si", 0.3278, 0.6635, 1.0], ["Si", 0.3328, 0.1686, 0.0006], ["Si", 0.4995, 0.5012, 0.0009], ["Si", 0.66, 0.826, 0.0013], ["Si", 0.4949, 0.996, 0.0003], ["Si", 0.6651, 0.3387, 0.999], ["Si", 0.8323, 0.6681, 0.0006], ["Si", 0.8186, 0.1554, 0.9972], ["C", 0.165, 0.6666, 0.0134], ["C", 0.3299, 0.9989, 0.0129], ["C", 0.164, 0.1674, 0.0142], ["C", 0.3302, 0.4988, 0.0135], ["C", 0.4945, 0.8295, 0.014], ["C", 0.4988, 0.3344, 0.0138], ["C", 0.6662, 0.6643, 0.0148], ["C", 0.8289, 0.9971, 0.0126], ["C", 0.6619, 0.1674, 0.0121], ["C", 0.8343, 0.5021, 0.0129], ["C", 0.9972, 0.8338, 0.0138], ["C", 0.9907, 0.3261, 0.0123], ["Si", 0.1668, 0.667, 0.0538], ["Si", 0.3329, 0.9996, 0.0537], ["Si", 0.1662, 0.167, 0.0544], ["Si", 0.3329, 0.4999, 0.0541], ["Si", 0.4985, 0.8323, 0.0541], ["Si", 0.5001, 0.3336, 0.054], ["Si", 0.6669, 0.6661, 0.0545], ["Si", 0.8327, 0.0001, 0.0536], ["Si", 0.6663, 0.1673, 0.0532], ["Si", 0.8336, 0.5004, 0.0536], ["Si", 0.9993, 0.8331, 0.0542], ["Si", 0.9973, 0.3312, 0.0534], ["C", 0.1667, 0.5, 0.0673], ["C", 0.3333, 0.8333, 0.0673], ["C", 0.1667, 1.0, 0.0673], ["C", 0.3333, 0.3333, 0.0673], ["C", 0.5, 0.6667, 0.0673], ["C", 0.5, 0.1667, 0.0673], ["C", 0.6667, 0.5, 0.0673], ["C", 0.8333, 0.8333, 0.0673], ["C", 0.6667, 1.0, 0.0673], ["C", 0.8333, 0.3333, 0.0673], ["C", 0.0, 0.6667, 0.0673], ["C", 0.0, 0.1667, 0.0673], ["Si", 0.1667, 0.5, 0.1078], ["Si", 0.3333, 0.8333, 0.1078], ["Si", 0.1667, 1.0, 0.1078], ["Si", 0.3333, 0.3333, 0.1078], ["Si", 0.5, 0.6667, 0.1078], ["Si", 0.5, 0.1667, 0.1078], ["Si", 0.6667, 0.5, 0.1078], ["Si", 0.8333, 0.8333, 0.1078], ["Si", 0.6667, 1.0, 0.1078], ["Si", 0.8333, 0.3333, 0.1078], ["Si", 0.0, 0.6667, 0.1078], ["Si", 0.0, 0.1667, 0.1078], ["C", 0.1667, 0.6667, 0.1213], ["C", 0.3333, 0.0, 0.1213], ["C", 0.1667, 0.1667, 0.1213], ["C", 0.3333, 0.5, 0.1213], ["C", 0.5, 0.8333, 0.1213], ["C", 0.5, 0.3333, 0.1213], ["C", 0.6667, 0.6667, 0.1213], ["C", 0.8333, 0.0, 0.1213], ["C", 0.6667, 0.1667, 0.1213], ["C", 0.8333, 0.5, 0.1213], ["C", 0.0, 0.8333, 0.1213], ["C", 0.0, 0.3333, 0.1213], ["Si", 0.1667, 0.6667, 0.1617], ["Si", 0.3333, 0.0, 0.1617], ["Si", 0.1667, 0.1667, 0.1617], ["Si", 0.3333, 0.5, 0.1617], ["Si", 0.5, 0.8333, 0.1617], ["Si", 0.5, 0.3333, 0.1617], ["Si", 0.6667, 0.6667, 0.1617], ["Si", 0.8333, 0.0, 0.1617], ["Si", 0.6667, 0.1667, 0.1617], ["Si", 0.8333, 0.5, 0.1617], ["Si", 0.0, 0.8333, 0.1617], ["Si", 0.0, 0.3333, 0.1617], ["C", 1.0, 0.5, 0.1751], ["C", 0.1667, 0.8333, 0.1751], ["C", 0.0, 0.0, 0.1751], ["C", 0.1667, 0.3333, 0.1751], ["C", 0.3333, 0.6667, 0.1751], ["C", 0.3333, 0.1667, 0.1751], ["C", 0.5, 0.5, 0.1751], ["C", 0.6667, 0.8333, 0.1751], ["C", 0.5, 1.0, 0.1751], ["C", 0.6667, 0.3333, 0.1751], ["C", 0.8333, 0.6667, 0.1751], ["C", 0.8333, 0.1667, 0.1751], ["Si", 1.0, 0.5, 0.2156], ["Si", 0.1667, 0.8333, 0.2156], ["Si", 0.0, 0.0, 0.2156], ["Si", 0.1667, 0.3333, 0.2156], ["Si", 0.3333, 0.6667, 0.2156], ["Si", 0.3333, 0.1667, 0.2156], ["Si", 0.5, 0.5, 0.2156], ["Si", 0.6667, 0.8333, 0.2156], ["Si", 0.5, 1.0, 0.2156], ["Si", 0.6667, 0.3333, 0.2156], ["Si", 0.8333, 0.6667, 0.2156], ["Si", 0.8333, 0.1667, 0.2156], ["C", 0.1667, 0.6667, 0.2291], ["C", 0.3333, 0.0, 0.2291], ["C", 0.1667, 0.1667, 0.2291], ["C", 0.3333, 0.5, 0.2291], ["C", 0.5, 0.8333, 0.2291], ["C", 0.5, 0.3333, 0.2291], ["C", 0.6667, 0.6667, 0.2291], ["C", 0.8333, 0.0, 0.2291], ["C", 0.6667, 0.1667, 0.2291], ["C", 0.8333, 0.5, 0.2291], ["C", 0.0, 0.8333, 0.2291], ["C", 0.0, 0.3333, 0.2291], ["H", 0.1667, 0.6667, 0.252], ["H", 0.3333, 0.0, 0.252], ["H", 0.1667, 0.1667, 0.252], ["H", 0.3333, 0.5, 0.252], ["H", 0.5, 0.8333, 0.252], ["H", 0.5, 0.3333, 0.252], ["H", 0.6667, 0.6667, 0.252], ["H", 0.8333, 0.0, 0.252], ["H", 0.6667, 0.1667, 0.252], ["H", 0.8333, 0.5, 0.252], ["H", 0.0, 0.8333, 0.252], ["H", 0.0, 0.3333, 0.252], ["O", 0.8179, 0.1555, 0.6229], ["O", 0.2866, 0.1833, 0.7672], ["O", 0.6328, 0.8832, 0.7245], ["Al", 0.446, 0.9694, 0.6783], ["O", 0.0639, 0.4148, 0.9131], ["O", 0.0193, 0.0068, 0.9652], ["Si", 0.5376, 0.5006, 0.6801], ["Al", 0.1757, 0.1812, 0.9509], ["O", 0.0794, 0.9476, 0.7411], ["Al", 0.181, 0.6279, 0.6464], ["Si", 0.198, 0.9109, 0.6549], ["O", 0.6395, 0.8054, 0.9673], ["Al", 0.921, 0.9019, 0.8575], ["Al", 0.9926, 0.0184, 0.6571], ["O", 0.0212, 0.4998, 0.9655], ["O", 0.6081, 0.1376, 0.6654], ["O", 0.9823, 0.5243, 0.8724], ["Al", 0.9991, 0.8363, 0.9486], ["Si", 0.8101, 0.2941, 0.7369], ["Si", 0.5722, 0.9159, 0.7978], ["O", 0.5894, 0.405, 0.6616], ["O", 0.6284, 0.5263, 0.9121], ["O", 0.7183, 0.4721, 0.8548], ["Al", 0.4919, 0.6896, 0.9449], ["O", 0.1477, 0.4187, 0.7901], ["Al", 0.3426, 0.1975, 0.802], ["O", 0.5797, 0.8737, 0.9227], ["O", 0.0848, 0.209, 0.6692], ["O", 0.6596, 0.8598, 0.6208], ["O", 0.5203, 0.188, 0.8599], ["O", 0.8974, 0.262, 0.713], ["Si", 0.1647, 0.033, 0.8995], ["O", 0.4783, 0.9165, 0.7685], ["Al", 0.9799, 0.4212, 0.7973], ["O", 0.2071, 0.2339, 0.8207], ["O", 0.9884, 0.0098, 0.6212], ["O", 0.3101, 0.0258, 0.8992], ["O", 0.678, 0.135, 0.7472], ["O", 0.3555, 0.038, 0.8111], ["O", 0.3488, 0.0554, 0.6652], ["O", 0.5613, 0.6846, 0.8755], ["O", 0.5014, 0.0132, 0.6194], ["O", 0.1124, 0.0623, 0.8676], ["O", 0.6684, 0.3695, 0.9648], ["O", 0.0221, 0.5398, 0.6244], ["Si", 0.2151, 0.3708, 0.6584], ["Si", 0.7939, 0.5437, 0.7105], ["Al", 0.6666, 0.8521, 0.6896], ["O", 0.1866, 0.4987, 0.6678], ["O", 0.1479, 0.3794, 0.8643], ["O", 0.7782, 0.1159, 0.9623], ["Si", 0.8986, 0.5737, 0.849], ["O", 0.6158, 0.1335, 0.9194], ["Al", 0.5159, 0.7074, 0.6383], ["O", 0.4312, 0.3854, 0.8707], ["O", 0.4948, 0.3356, 0.8181], ["O", 0.0212, 0.1104, 0.7778], ["O", 0.5503, 0.8811, 0.6656], ["O", 0.3219, 0.1794, 0.9664], ["O", 0.8519, 0.9896, 0.6832], ["O", 0.5866, 0.674, 0.6718], ["Al", 0.51, 0.2129, 0.6453], ["Al", 0.3103, 0.8817, 0.788], ["O", 0.2009, 0.3514, 0.6238], ["O", 0.7418, 0.3855, 0.7237], ["Si", 0.6276, 0.0288, 0.9424], ["O", 0.9418, 0.2414, 0.8164], ["O", 0.0279, 0.8904, 0.9132], ["O", 0.4958, 0.9804, 0.9656], ["O", 0.6544, 0.0529, 0.8216], ["Al", 0.6533, 0.0382, 0.6395], ["O", 0.8321, 0.6777, 0.9634], ["Si", 0.1352, 0.112, 0.7501], ["O", 0.1395, 0.8265, 0.9653], ["Si", 0.5044, 0.5398, 0.8941], ["O", 0.6372, 0.5446, 0.7094], ["O", 0.1734, 0.8639, 0.6214], ["O", 0.1098, 0.1954, 0.7254], ["Si", 0.0079, 0.789, 0.7566], ["O", 0.4373, 0.9631, 0.7153], ["O", 0.5185, 0.5241, 0.9658], ["Al", 0.8693, 0.9286, 0.7914], ["O", 0.8914, 0.3736, 0.7657], ["O", 0.6848, 0.8712, 0.7881], ["O", 0.189, 0.1812, 0.9146], ["O", 0.8612, 0.5636, 0.6788], ["O", 0.9105, 0.6649, 0.7334], ["Si", 0.5533, 0.3527, 0.8499], ["O", 0.3624, 0.4069, 0.6767], ["Al", 0.4823, 0.0212, 0.8373], ["Si", 0.0125, 0.3886, 0.8799], ["O", 0.9274, 0.7402, 0.8539], ["O", 0.0665, 0.9174, 0.6693], ["O", 0.7874, 0.9543, 0.8716], ["O", 0.3214, 0.6399, 0.9637], ["O", 0.4005, 0.5538, 0.9181], ["Al", 0.6059, 0.8625, 0.884], ["O", 0.8209, 0.6498, 0.6228], ["O", 0.2422, 0.7915, 0.6672], ["O", 0.8688, 0.2371, 0.8709], ["O", 0.9088, 0.7987, 0.7818], ["O", 0.9426, 0.5327, 0.8186], ["Al", 0.7759, 0.5024, 0.6453], ["O", 0.9046, 0.9897, 0.8268], ["O", 0.5053, 0.9494, 0.8712], ["O", 0.3716, 0.1979, 0.6215], ["O", 0.5044, 0.5518, 0.6217], ["O", 0.6833, 0.3398, 0.6219], ["O", 0.4147, 0.8424, 0.8159], ["Al", 0.2168, 0.2675, 0.8598], ["Si", 0.0868, 0.2561, 0.8006], ["Al", 0.9769, 0.17, 0.701], ["O", 0.1464, 0.7857, 0.7717], ["Al", 0.6608, 0.5102, 0.9477], ["O", 0.1605, 0.3307, 0.9649], ["Si", 0.5621, 0.9771, 0.7355], ["Al", 0.8305, 0.1063, 0.8437], ["O", 0.3424, 0.6824, 0.6231], ["Al", 0.1464, 0.4792, 0.945], ["Al", 0.4893, 0.0815, 0.8928]]}, "structure_after_r2scan": {"lattice_angstrom": [[9.228, 5.328, 0.0], [-9.228, 5.328, 0.0], [0.0, 0.0, 46.71]], "sites_fractional": [["Si", 0.0061, 0.508, 0.5886], ["Si", 0.1703, 0.8428, 0.5864], ["Si", 0.0008, 0.0031, 0.5867], ["Si", 0.1746, 0.3363, 0.5884], ["Si", 0.3361, 0.6712, 0.586], ["Si", 0.3437, 0.1754, 0.5874], ["Si", 0.5041, 0.5113, 0.5874], ["Si", 0.6718, 0.8416, 0.5852], ["Si", 0.501, 0.0046, 0.5844], ["Si", 0.6733, 0.3363, 0.5857], ["Si", 0.8334, 0.6658, 0.588], ["Si", 0.8347, 0.168, 0.5877], ["C", 0.1705, 0.6733, 0.5741], ["C", 0.3356, 0.0057, 0.5725], ["C", 0.1717, 0.1699, 0.5744], ["C", 0.3345, 0.5036, 0.5733], ["C", 0.5015, 0.8362, 0.5725], ["C", 0.5074, 0.3436, 0.5738], ["C", 0.6717, 0.6735, 0.5734], ["C", 0.8371, 0.0054, 0.5725], ["C", 0.6702, 0.1697, 0.5722], ["C", 0.8393, 0.5032, 0.5735], ["C", 0.0, 0.8348, 0.574], ["C", 0.005, 0.3377, 0.5761], ["Si", 0.1671, 0.6675, 0.5332], ["Si", 0.3333, 0.0011, 0.5326], ["Si", 0.1677, 0.1673, 0.5335], ["Si", 0.3332, 0.5001, 0.533], ["Si", 0.4998, 0.8333, 0.5324], ["Si", 0.5013, 0.3355, 0.5332], ["Si", 0.6678, 0.6677, 0.533], ["Si", 0.8338, 0.0008, 0.5326], ["Si", 0.6676, 0.1673, 0.5325], ["Si", 0.8346, 0.5005, 0.5331], ["Si", 0.9994, 0.8331, 0.5333], ["Si", 0.0007, 0.3339, 0.534], ["C", 0.1667, 0.5, 0.5194], ["C", 0.3333, 0.8333, 0.5194], ["C", 0.1667, 1.0, 0.5194], ["C", 0.3333, 0.3333, 0.5194], ["C", 0.5, 0.6667, 0.5194], ["C", 0.5, 0.1667, 0.5194], ["C", 0.6667, 0.5, 0.5194], ["C", 0.8333, 0.8333, 0.5194], ["C", 0.6667, 1.0, 0.5194], ["C", 0.8333, 0.3333, 0.5194], ["C", 0.0, 0.6667, 0.5194], ["C", 0.0, 0.1667, 0.5194], ["Si", 0.1667, 0.5, 0.4789], ["Si", 0.3333, 0.8333, 0.4789], ["Si", 0.1667, 1.0, 0.4789], ["Si", 0.3333, 0.3333, 0.4789], ["Si", 0.5, 0.6667, 0.4789], ["Si", 0.5, 0.1667, 0.4789], ["Si", 0.6667, 0.5, 0.4789], ["Si", 0.8333, 0.8333, 0.4789], ["Si", 0.6667, 1.0, 0.4789], ["Si", 0.8333, 0.3333, 0.4789], ["Si", 0.0, 0.6667, 0.4789], ["Si", 0.0, 0.1667, 0.4789], ["C", 0.1667, 0.6667, 0.4654], ["C", 0.3333, 0.0, 0.4654], ["C", 0.1667, 0.1667, 0.4654], ["C", 0.3333, 0.5, 0.4654], ["C", 0.5, 0.8333, 0.4654], ["C", 0.5, 0.3333, 0.4654], ["C", 0.6667, 0.6667, 0.4654], ["C", 0.8333, 0.0, 0.4654], ["C", 0.6667, 0.1667, 0.4654], ["C", 0.8333, 0.5, 0.4654], ["C", 0.0, 0.8333, 0.4654], ["C", 0.0, 0.3333, 0.4654], ["Si", 0.1667, 0.6667, 0.425], ["Si", 0.3333, 0.0, 0.425], ["Si", 0.1667, 0.1667, 0.425], ["Si", 0.3333, 0.5, 0.425], ["Si", 0.5, 0.8333, 0.425], ["Si", 0.5, 0.3333, 0.425], ["Si", 0.6667, 0.6667, 0.425], ["Si", 0.8333, 0.0, 0.425], ["Si", 0.6667, 0.1667, 0.425], ["Si", 0.8333, 0.5, 0.425], ["Si", 0.0, 0.8333, 0.425], ["Si", 0.0, 0.3333, 0.425], ["C", 1.0, 0.5, 0.4116], ["C", 0.1667, 0.8333, 0.4116], ["C", 0.0, 0.0, 0.4116], ["C", 0.1667, 0.3333, 0.4116], ["C", 0.3333, 0.6667, 0.4116], ["C", 0.3333, 0.1667, 0.4116], ["C", 0.5, 0.5, 0.4116], ["C", 0.6667, 0.8333, 0.4116], ["C", 0.5, 1.0, 0.4116], ["C", 0.6667, 0.3333, 0.4116], ["C", 0.8333, 0.6667, 0.4116], ["C", 0.8333, 0.1667, 0.4116], ["Si", 1.0, 0.5, 0.3711], ["Si", 0.1667, 0.8333, 0.3711], ["Si", 0.0, 0.0, 0.3711], ["Si", 0.1667, 0.3333, 0.3711], ["Si", 0.3333, 0.6667, 0.3711], ["Si", 0.3333, 0.1667, 0.3711], ["Si", 0.5, 0.5, 0.3711], ["Si", 0.6667, 0.8333, 0.3711], ["Si", 0.5, 1.0, 0.3711], ["Si", 0.6667, 0.3333, 0.3711], ["Si", 0.8333, 0.6667, 0.3711], ["Si", 0.8333, 0.1667, 0.3711], ["C", 0.1667, 0.6667, 0.3576], ["C", 0.3333, 0.0, 0.3576], ["C", 0.1667, 0.1667, 0.3576], ["C", 0.3333, 0.5, 0.3576], ["C", 0.5, 0.8333, 0.3576], ["C", 0.5, 0.3333, 0.3576], ["C", 0.6667, 0.6667, 0.3576], ["C", 0.8333, 0.0, 0.3576], ["C", 0.6667, 0.1667, 0.3576], ["C", 0.8333, 0.5, 0.3576], ["C", 0.0, 0.8333, 0.3576], ["C", 0.0, 0.3333, 0.3576], ["H", 0.1667, 0.6667, 0.3347], ["H", 0.3333, 0.0, 0.3347], ["H", 0.1667, 0.1667, 0.3347], ["H", 0.3333, 0.5, 0.3347], ["H", 0.5, 0.8333, 0.3347], ["H", 0.5, 0.3333, 0.3347], ["H", 0.6667, 0.6667, 0.3347], ["H", 0.8333, 0.0, 0.3347], ["H", 0.6667, 0.1667, 0.3347], ["H", 0.8333, 0.5, 0.3347], ["H", 0.0, 0.8333, 0.3347], ["H", 0.0, 0.3333, 0.3347], ["Si", 0.9984, 0.4948, 0.999], ["Si", 0.1619, 0.8278, 0.9993], ["Si", 0.9975, 0.9964, 0.0011], ["Si", 0.1608, 0.327, 0.0013], ["Si", 0.3266, 0.6587, 0.9997], ["Si", 0.3322, 0.1648, 0.0001], ["Si", 0.4991, 0.4971, 0.001], ["Si", 0.6587, 0.8224, 0.0013], ["Si", 0.4937, 0.991, 0.9999], ["Si", 0.664, 0.3329, 0.9989], ["Si", 0.83, 0.6627, 0.0009], ["Si", 0.8176, 0.1503, 0.997], ["C", 0.164, 0.6626, 0.013], ["C", 0.3295, 0.9955, 0.0125], ["C", 0.1632, 0.1628, 0.014], ["C", 0.3295, 0.4945, 0.0133], ["C", 0.4933, 0.8256, 0.0139], ["C", 0.4979, 0.3305, 0.0136], ["C", 0.665, 0.6611, 0.0148], ["C", 0.8284, 0.9931, 0.0125], ["C", 0.661, 0.1627, 0.0119], ["C", 0.8331, 0.4974, 0.0128], ["C", 0.9961, 0.8296, 0.0136], ["C", 0.9903, 0.3226, 0.0119], ["Si", 0.1667, 0.6664, 0.0536], ["Si", 0.3329, 0.9991, 0.0535], ["Si", 0.166, 0.1661, 0.0543], ["Si", 0.3329, 0.4992, 0.054], ["Si", 0.498, 0.8315, 0.0541], ["Si", 0.4999, 0.3329, 0.0539], ["Si", 0.6667, 0.6657, 0.0546], ["Si", 0.8327, 0.9993, 0.0536], ["Si", 0.666, 0.1664, 0.0532], ["Si", 0.8335, 0.4996, 0.0536], ["Si", 0.999, 0.8324, 0.0541], ["Si", 0.9971, 0.3305, 0.0533], ["C", 0.1667, 0.5, 0.0673], ["C", 0.3333, 0.8333, 0.0673], ["C", 0.1667, 1.0, 0.0673], ["C", 0.3333, 0.3333, 0.0673], ["C", 0.5, 0.6667, 0.0673], ["C", 0.5, 0.1667, 0.0673], ["C", 0.6667, 0.5, 0.0673], ["C", 0.8333, 0.8333, 0.0673], ["C", 0.6667, 1.0, 0.0673], ["C", 0.8333, 0.3333, 0.0673], ["C", 0.0, 0.6667, 0.0673], ["C", 0.0, 0.1667, 0.0673], ["Si", 0.1667, 0.5, 0.1078], ["Si", 0.3333, 0.8333, 0.1078], ["Si", 0.1667, 1.0, 0.1078], ["Si", 0.3333, 0.3333, 0.1078], ["Si", 0.5, 0.6667, 0.1078], ["Si", 0.5, 0.1667, 0.1078], ["Si", 0.6667, 0.5, 0.1078], ["Si", 0.8333, 0.8333, 0.1078], ["Si", 0.6667, 1.0, 0.1078], ["Si", 0.8333, 0.3333, 0.1078], ["Si", 0.0, 0.6667, 0.1078], ["Si", 0.0, 0.1667, 0.1078], ["C", 0.1667, 0.6667, 0.1213], ["C", 0.3333, 0.0, 0.1213], ["C", 0.1667, 0.1667, 0.1213], ["C", 0.3333, 0.5, 0.1213], ["C", 0.5, 0.8333, 0.1213], ["C", 0.5, 0.3333, 0.1213], ["C", 0.6667, 0.6667, 0.1213], ["C", 0.8333, 0.0, 0.1213], ["C", 0.6667, 0.1667, 0.1213], ["C", 0.8333, 0.5, 0.1213], ["C", 0.0, 0.8333, 0.1213], ["C", 0.0, 0.3333, 0.1213], ["Si", 0.1667, 0.6667, 0.1617], ["Si", 0.3333, 0.0, 0.1617], ["Si", 0.1667, 0.1667, 0.1617], ["Si", 0.3333, 0.5, 0.1617], ["Si", 0.5, 0.8333, 0.1617], ["Si", 0.5, 0.3333, 0.1617], ["Si", 0.6667, 0.6667, 0.1617], ["Si", 0.8333, 0.0, 0.1617], ["Si", 0.6667, 0.1667, 0.1617], ["Si", 0.8333, 0.5, 0.1617], ["Si", 0.0, 0.8333, 0.1617], ["Si", 0.0, 0.3333, 0.1617], ["C", 1.0, 0.5, 0.1751], ["C", 0.1667, 0.8333, 0.1751], ["C", 0.0, 0.0, 0.1751], ["C", 0.1667, 0.3333, 0.1751], ["C", 0.3333, 0.6667, 0.1751], ["C", 0.3333, 0.1667, 0.1751], ["C", 0.5, 0.5, 0.1751], ["C", 0.6667, 0.8333, 0.1751], ["C", 0.5, 1.0, 0.1751], ["C", 0.6667, 0.3333, 0.1751], ["C", 0.8333, 0.6667, 0.1751], ["C", 0.8333, 0.1667, 0.1751], ["Si", 1.0, 0.5, 0.2156], ["Si", 0.1667, 0.8333, 0.2156], ["Si", 0.0, 0.0, 0.2156], ["Si", 0.1667, 0.3333, 0.2156], ["Si", 0.3333, 0.6667, 0.2156], ["Si", 0.3333, 0.1667, 0.2156], ["Si", 0.5, 0.5, 0.2156], ["Si", 0.6667, 0.8333, 0.2156], ["Si", 0.5, 1.0, 0.2156], ["Si", 0.6667, 0.3333, 0.2156], ["Si", 0.8333, 0.6667, 0.2156], ["Si", 0.8333, 0.1667, 0.2156], ["C", 0.1667, 0.6667, 0.2291], ["C", 0.3333, 0.0, 0.2291], ["C", 0.1667, 0.1667, 0.2291], ["C", 0.3333, 0.5, 0.2291], ["C", 0.5, 0.8333, 0.2291], ["C", 0.5, 0.3333, 0.2291], ["C", 0.6667, 0.6667, 0.2291], ["C", 0.8333, 0.0, 0.2291], ["C", 0.6667, 0.1667, 0.2291], ["C", 0.8333, 0.5, 0.2291], ["C", 0.0, 0.8333, 0.2291], ["C", 0.0, 0.3333, 0.2291], ["H", 0.1667, 0.6667, 0.252], ["H", 0.3333, 0.0, 0.252], ["H", 0.1667, 0.1667, 0.252], ["H", 0.3333, 0.5, 0.252], ["H", 0.5, 0.8333, 0.252], ["H", 0.5, 0.3333, 0.252], ["H", 0.6667, 0.6667, 0.252], ["H", 0.8333, 0.0, 0.252], ["H", 0.6667, 0.1667, 0.252], ["H", 0.8333, 0.5, 0.252], ["H", 0.0, 0.8333, 0.252], ["H", 0.0, 0.3333, 0.252], ["O", 0.8173, 0.1484, 0.6223], ["O", 0.2848, 0.1569, 0.7685], ["O", 0.6345, 0.8646, 0.7243], ["Al", 0.4485, 0.9575, 0.6787], ["O", 0.062, 0.3861, 0.9142], ["O", 0.0175, 0.9997, 0.9647], ["Si", 0.5398, 0.4863, 0.6792], ["Al", 0.1737, 0.1722, 0.9503], ["O", 0.0842, 0.9176, 0.7423], ["Al", 0.1787, 0.616, 0.6461], ["Si", 0.2003, 0.8999, 0.6548], ["O", 0.6355, 0.8006, 0.9672], ["Al", 0.9145, 0.8668, 0.859], ["Al", 0.9949, 0.0082, 0.6566], ["O", 0.018, 0.4931, 0.9648], ["O", 0.6108, 0.1233, 0.6656], ["O", 0.976, 0.4897, 0.8737], ["Al", 0.9946, 0.8261, 0.9496], ["Si", 0.8119, 0.2738, 0.7376], ["Si", 0.5711, 0.8838, 0.7982], ["O", 0.5913, 0.3926, 0.6603], ["O", 0.6276, 0.5101, 0.9122], ["O", 0.7119, 0.4356, 0.8561], ["Al", 0.4886, 0.6701, 0.9456], ["O", 0.1409, 0.3814, 0.791], ["Al", 0.3382, 0.1645, 0.8032], ["O", 0.572, 0.8476, 0.9225], ["O", 0.0872, 0.1976, 0.6696], ["O", 0.6569, 0.8535, 0.6207], ["O", 0.5109, 0.1522, 0.8605], ["O", 0.9054, 0.2451, 0.7146], ["Si", 0.1589, 0.0056, 0.9003], ["O", 0.4818, 0.8928, 0.7688], ["Al", 0.9755, 0.3868, 0.7986], ["O", 0.2019, 0.1997, 0.8223], ["O", 0.9876, 0.0018, 0.6208], ["O", 0.3021, 0.9944, 0.9003], ["O", 0.6794, 0.1145, 0.7475], ["O", 0.353, 0.0041, 0.8111], ["O", 0.3522, 0.043, 0.6649], ["O", 0.5491, 0.6526, 0.8741], ["O", 0.5064, 0.0134, 0.6193], ["O", 0.1079, 0.0301, 0.868], ["O", 0.6669, 0.3595, 0.9646], ["O", 0.0197, 0.5316, 0.6241], ["Si", 0.2155, 0.3593, 0.6579], ["Si", 0.7943, 0.5207, 0.7099], ["Al", 0.6682, 0.8371, 0.6892], ["O", 0.1866, 0.487, 0.6672], ["O", 0.1433, 0.3488, 0.8648], ["O", 0.777, 0.1048, 0.9621], ["Si", 0.8917, 0.538, 0.8505], ["O", 0.615, 0.1059, 0.9182], ["Al", 0.5145, 0.6988, 0.6384], ["O", 0.4263, 0.3548, 0.8719], ["O", 0.4891, 0.3024, 0.8195], ["O", 0.0181, 0.0753, 0.7789], ["O", 0.5484, 0.8648, 0.6657], ["O", 0.3218, 0.1756, 0.9658], ["O", 0.8528, 0.9758, 0.6827], ["O", 0.5894, 0.6603, 0.6715], ["Al", 0.5132, 0.1969, 0.6439], ["Al", 0.3097, 0.8472, 0.7881], ["O", 0.1989, 0.3404, 0.6234], ["O", 0.7435, 0.3625, 0.723], ["Si", 0.6256, 0.0069, 0.9429], ["O", 0.9342, 0.2038, 0.8169], ["O", 0.0166, 0.8662, 0.9134], ["O", 0.4931, 0.9701, 0.9652], ["O", 0.6499, 0.0187, 0.8224], ["Al", 0.6557, 0.0263, 0.639], ["O", 0.8288, 0.6694, 0.9635], ["Si", 0.134, 0.0806, 0.7512], ["O", 0.139, 0.821, 0.965], ["Si", 0.4981, 0.5145, 0.8945], ["O", 0.6391, 0.5244, 0.7085], ["O", 0.1758, 0.8556, 0.6213], ["O", 0.1063, 0.16, 0.726], ["Si", 0.0091, 0.7569, 0.757], ["O", 0.439, 0.9455, 0.7158], ["O", 0.5205, 0.5196, 0.9656], ["Al", 0.8673, 0.8924, 0.7927], ["O", 0.8896, 0.3522, 0.7668], ["O", 0.6836, 0.8386, 0.7886], ["O", 0.186, 0.1586, 0.9139], ["O", 0.8627, 0.5437, 0.6782], ["O", 0.9128, 0.6393, 0.7329], ["Si", 0.5462, 0.3187, 0.8513], ["O", 0.3642, 0.3949, 0.6758], ["Al", 0.4761, 0.9857, 0.8376], ["Si", 0.008, 0.3555, 0.8812], ["O", 0.9199, 0.7046, 0.8549], ["O", 0.0688, 0.9078, 0.6689], ["O", 0.7793, 0.9184, 0.8722], ["O", 0.318, 0.6289, 0.9633], ["O", 0.3965, 0.5325, 0.9184], ["Al", 0.597, 0.8301, 0.8843], ["O", 0.8185, 0.6398, 0.6225], ["O", 0.2416, 0.7788, 0.6672], ["O", 0.867, 0.2029, 0.8717], ["O", 0.9093, 0.7656, 0.7822], ["O", 0.937, 0.497, 0.8203], ["Al", 0.7797, 0.4909, 0.6442], ["O", 0.9014, 0.9541, 0.8279], ["O", 0.4936, 0.9131, 0.8714], ["O", 0.3733, 0.1879, 0.6213], ["O", 0.5031, 0.5458, 0.6214], ["O", 0.6861, 0.3299, 0.6211], ["O", 0.4117, 0.8066, 0.8154], ["Al", 0.2114, 0.2356, 0.8614], ["Si", 0.0817, 0.2199, 0.802], ["Al", 0.9803, 0.1509, 0.7016], ["O", 0.1466, 0.7494, 0.7717], ["Al", 0.6618, 0.5013, 0.948], ["O", 0.1581, 0.3206, 0.9647], ["Si", 0.5635, 0.9572, 0.7358], ["Al", 0.8269, 0.0711, 0.8447], ["O", 0.3408, 0.6749, 0.6228], ["Al", 0.1416, 0.4656, 0.9456], ["Al", 0.4802, 0.0461, 0.8933]]}, "definitions": "The barrier for holes is the channel's valence edge less the insulator's, and that for electrons is the insulator's conduction edge less the channel's. By our own rule, the glass's valence edge passes over one filled level for every 20 anions, which in oxides usually puts it 0.2 to 0.7 eV under the highest, and with nitrogen can put it further. Its conduction edge passes over up to as many empty levels that are spread over fewer than ten atoms.", "notes_on_the_results": {"known_limit": "Against 12 measured cases on GaN and SiC, ten of this method's conduction edges were within about 0.8 eV, as often high as low. MgO's was about 3 eV too low, and that of an oxide of Al and Ti 1.5 eV too high. So a change in the barrier for electrons between insulators was no better than predicting none. "}, "run_times": ["r²SCAN and HSE06 on the channel's crystal (8 atoms): 8 s on 16 vCPUs (Intel Xeon).", "melt, quench and vibrations of the glass with PET-MAD, 6 runs (116 atoms): 2,317 to 2,415 s each on 4 vCPUs (AMD EPYC).", "r²SCAN relaxation of the glass in the DFT code, 6 runs (116 atoms): 118 to 211 s each on 16 vCPUs (AMD EPYC, Intel Xeon).", "levels of the glass in the DFT code, once with HSE06 and twice with dielectric-dependent PBE0, 6 runs (116 atoms): 167 to 314 s each on 16 vCPUs (AMD EPYC, Intel Xeon).", "melt and quench of the insulator on the channel with PET-MAD, 10 runs (288 atoms): 636 to 1,595 s each on 16 vCPUs (AMD EPYC, Intel Xeon).", "r²SCAN relaxation of the stack in the DFT code, 10 runs (384 atoms): 119 to 288 s each on 16 vCPUs (AMD EPYC, Intel Xeon)."]}